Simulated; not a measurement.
{"formula": "YScZn", "space_group": "Pnma", "property": "plasma frequency and Fermi velocity", "method": {"name": "r²SCAN", "program": "The DFT code and BoltzTraP2 26.3.1", "known_error": "In our tests on 28 metals, its plasma frequencies missed the measured ones by 13% in the median and were mostly too high, most of all in the magnets Fe and FeSn, at 1.7 and 2.6 times the measured."}, "notes": ["BoltzTraP2 interpolated the bands from 880 irreducible k-points. The sums over the Fermi surface are at 300 K, without spin–orbit coupling. The plasma frequency is Drude's, unscreened. All electrons are taken to have one mean free path λ, which isn't calculated. Correlations that make electrons heavier are left out."], "caution": "Some of these results are doubtful; see the notes after them.", "structure": {"cell": {"a": 6.311, "b": 4.969, "c": 8.819}, "sites": [["Y", "4c", 0.1797, 0.25, 0.0796], ["Sc", "4c", 0.0131, 0.25, 0.6989], ["Zn", "4c", 0.2086, 0.25, 0.4065]], "relaxed_in": "r²SCAN", "starting_structure": "a calculated one from the Open Quantum Materials Database"}, "values": {"plasma_frequency_eV": 1.4, "rms_fermi_velocity_1e5_m_per_s": 2.91, "resistivity_times_mean_free_path_1e-16_ohm_m2": 76.7, "lowest_plasma_frequency_eV": 1.24, "highest_plasma_frequency_eV": 1.5, "resistivity_times_mean_free_path_along_best_axis_1e-16_ohm_m2": 64.5, "resistivity_times_mean_free_path_along_worst_axis_1e-16_ohm_m2": 105}, "ground_state": {"method": "r²SCAN", "program": "dft", "energy_above_hull_meV_per_atom": 4, "magnetic_order": "none"}, "notes_on_the_results": {"notes": ["The plasma frequency is 1.50 eV along a, 1.45 along b and 1.24 along c, with a root mean square of 1.40. On their own k-mesh, these sums have 0.20 states per eV and atom at the Fermi level.", "The resistivity times λ is 64.5 × 10⁻¹⁶ Ω m² along a, 71.0 along b and 105 along c, with a harmonic mean of 76.7.", "In this method it has few carriers, whose number rests on a slight overlap of the bands, so these figures are only rough."]}, "run_times": {"this_property": ["r²SCAN single point with band energies, 7 runs (12 atoms, 180 k-points): from 12 s (bands at 60 k-points) to 25 s (bands at 320 k-points) on 16 vCPUs (AMD EPYC), summing to 2.2 min.", "BoltzTraP2, band interpolation and Boltzmann transport, 4 runs (12 atoms, 10 bands): from 4 s (60 irreducible k-points) to 9 s (880 irreducible k-points) on 4 vCPUs (AMD EPYC), summing to 22 s.", "Together these used 36 vCPU-minutes."]}}